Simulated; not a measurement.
{"material": "Si/Si₀.₈₄₃₇₅Ge₀.₀₉₃₇₅Sn₀.₀₆₂₅ on Si(001)", "family": "junctions of silicon, germanium and tin", "design": {"substrate": "Si", "face": "001", "first": "Si", "second": "Si0.84375Ge0.09375Sn0.0625"}, "junction": "Si/Si₀.₈₄₃₇₅Ge₀.₀₉₃₇₅Sn₀.₀₆₂₅ on Si(001)", "substrate": "Si", "face": "001", "method": "VASP. Each layer is strained to the substrate's lattice and relaxed in r²SCAN+rVV10. Its band edges are HSE06's, plus the shift that spin–orbit coupling gives the valence edge in r²SCAN. A superlattice of the two, relaxed in r²SCAN, lines them up. An alloy's conduction edge is the centre of its lowest unfolded valley. Its valence edge comes from the centre of its cell's three top levels, split again by the standard three-band formula, with its parents' calculated splitting under this strain and the cell's own strength of spin–orbit coupling.", "check_against_measurements": {"summary": "Against 19 measured junctions on (001), the barrier for holes missed by 0.10 eV on average, which passed narrowly. Most were measured by only one laboratory each, 17 have pure silicon as one side, and only three differ in tin, by up to 10%. The four barriers for electrons all join silicon to alloys with at most 35% germanium, so those in germanium-rich or tin alloys are unchecked, as are junctions of germanium with its tin alloys, the (110) face and the gaps.", "properties": {"barrier for holes": {"bar": "met", "least_change_taken_as_resolved": "0.2 eV"}, "barrier for electrons": {"bar": "missed, with only four measured junctions against the six needed, though those were 0.05 eV off on average", "least_change_taken_as_resolved": "0.2 eV"}}}, "limits": "The atoms are at rest and the interfaces abrupt. Each layer is taken as coherent and uniform, whether or not it could be grown so. This method's gaps are mostly too small, by up to about 0.3 eV in cubic III–V compounds, 0.5 in cubic II–VI ones and 0.9 in ZnO, so it can close a narrow gap that is really open. Against the centre of the top levels in cells of 256 atoms, in r²SCAN without spin–orbit coupling, an alloy's valence edge was mostly within 0.04 eV, but up to 0.12 too low in alloys of very unlike anions, whose highest, partly localised level lay up to 0.18 above it. The small cell also mixes the valleys, so the conduction edge can lie 0.3 eV above the cell's lowest level, and is then uncertain by about 0.1.", "definition": "A barrier is the step in energy that a carrier meets in passing from the first layer into the second, as the mean of the superlattice's two interfaces. For electrons it is the second layer's conduction edge less the first's, and for holes the first layer's valence edge less the second's.", "barriers_eV": {"HSE06": {"electrons": 0.009, "holes": -0.305}, "HSE06 with spin–orbit coupling": {"electrons": 0.009, "holes": -0.339}}, "alignment_as_calculated": "of type II, with electrons in the first layer and holes in the second, whose edges lie 0.78 eV apart, though its smaller barrier is near enough to zero for the method's error to change the type", "first_layer": {"material": "Si", "cell": "four atoms", "unstrained_a_by_Vegards_law_A": 5.432, "mean_strain_in_plane_percent": 0.0, "strain_along_growth_axis_percent": 0.0, "mean_tensile_stress_in_plane_GPa": 0.0, "mean_bond_lengths_A": {"Si–Si": 2.352}, "band_gap_eV": {"HSE06": 1.138, "HSE06 with spin–orbit coupling": 1.123}, "HSE06_valleys_above_conduction_edge_eV": {"Δ": [-0.0, -0.0, 0.0], "X": [0.15, 0.15, 0.15], "L": [1.1, 1.1, 1.1, 1.1], "Γ": [2.18]}, "r2SCAN_splitting_of_top_two_valence_bands_eV": 0.0, "structure_before_relaxing": {"cell_A": [[3.841, 0.0, 0.0], [0.0, 3.841, 0.0], [0.0, 0.0, 5.432]], "symbols": ["Si", "Si", "Si", "Si"], "positions_A": [[0.0, 0.0, 0.679], [1.92, 0.0, 2.037], [1.92, 1.92, 3.395], [0.0, 1.92, 4.753]]}, "structure_after_relaxing": {"cell_A": [[3.841, 0.0, 0.0], [0.0, 3.841, 0.0], [0.0, 0.0, 5.432]], "symbols": ["Si", "Si", "Si", "Si"], "positions_A": [[0.0, 0.0, 0.679], [1.92, 0.0, 2.037], [1.92, 1.92, 3.395], [0.0, 1.92, 4.753]]}}, "second_layer": {"material": "Si0.84375Ge0.09375Sn0.0625", "cell": "one special quasirandom structure of 32 atoms", "unstrained_a_by_Vegards_law_A": 5.521, "mean_strain_in_plane_percent": -1.61, "strain_along_growth_axis_percent": 1.07, "mean_tensile_stress_in_plane_GPa": -2.8, "mean_bond_lengths_A": {"Ge–Sn": 2.556, "Si–Ge": 2.386, "Si–Si": 2.348, "Si–Sn": 2.512}, "band_gap_eV": {"HSE06": 0.842, "HSE06 with spin–orbit coupling": 0.793}, "HSE06_valleys_above_conduction_edge_eV": {"Δ": [0.0, 0.0, 0.2], "X": [0.1, 0.09, 0.29], "L": [0.94, 0.98, 0.97, 0.95], "Γ": [2.03]}, "splitting_of_top_two_valence_bands_from_its_parents_under_this_strain_eV": 0.074, "small_cells_own_highest_level_above_the_valence_edge_eV": 0.028, "structure_before_relaxing": {"cell_A": [[7.682, 0.0, 0.0], [0.0, 7.682, 0.0], [0.0, 0.0, 11.212]], "symbols": ["Si", "Si", "Si", "Si", "Si", "Si", "Si", "Si", "Si", "Si", "Si", "Si", "Si", "Si", "Sn", "Si", "Ge", "Si", "Si", "Si", "Sn", "Ge", "Si", "Si", "Ge", "Si", "Si", "Si", "Si", "Si", "Si", "Si"], "positions_A": [[0.0, 0.0, 0.701], [1.92, 0.0, 2.102], [1.92, 1.92, 3.504], [0.0, 1.92, 4.905], [0.0, 0.0, 6.307], [1.92, 0.0, 7.708], [1.92, 1.92, 9.11], [0.0, 1.92, 10.511], [0.0, 3.841, 0.701], [1.92, 3.841, 2.102], [1.92, 5.762, 3.504], [0.0, 5.762, 4.905], [0.0, 3.841, 6.307], [1.92, 3.841, 7.708], [1.92, 5.762, 9.11], [0.0, 5.762, 10.511], [3.841, 0.0, 0.701], [5.762, 0.0, 2.102], [5.762, 1.92, 3.504], [3.841, 1.92, 4.905], [3.841, 0.0, 6.307], [5.762, 0.0, 7.708], [5.762, 1.92, 9.11], [3.841, 1.92, 10.511], [3.841, 3.841, 0.701], [5.762, 3.841, 2.102], [5.762, 5.762, 3.504], [3.841, 5.762, 4.905], [3.841, 3.841, 6.307], [5.762, 3.841, 7.708], [5.762, 5.762, 9.11], [3.841, 5.762, 10.511]]}, "structure_after_relaxing": {"cell_A": [[7.682, 0.0, 0.0], [0.0, 7.682, 0.0], [0.0, 0.0, 11.16]], "symbols": ["Si", "Si", "Si", "Si", "Si", "Si", "Si", "Si", "Si", "Si", "Si", "Si", "Si", "Si", "Sn", "Si", "Ge", "Si", "Si", "Si", "Sn", "Ge", "Si", "Si", "Ge", "Si", "Si", "Si", "Si", "Si", "Si", "Si"], "positions_A": [[-0.016, 0.023, 0.728], [1.898, -0.0, 2.111], [1.892, 1.94, 3.466], [-0.021, 1.925, 4.864], [-0.008, 0.02, 6.238], [1.795, 0.125, 7.667], [1.893, 1.953, 9.078], [-0.0, 1.947, 10.492], [-0.012, 3.823, 0.73], [1.877, 3.839, 2.089], [1.894, 5.739, 3.467], [0.003, 5.757, 4.891], [-0.018, 3.822, 6.25], [1.921, 3.729, 7.555], [1.897, 5.741, 9.077], [-0.105, 5.744, 10.598], [3.86, 0.022, 0.723], [5.787, 0.018, 2.136], [5.788, 1.937, 3.467], [3.856, 2.034, 4.748], [3.841, 0.013, 6.233], [5.875, -0.006, 7.78], [5.784, 1.962, 9.105], [3.837, 1.927, 10.426], [3.856, 3.82, 0.733], [5.808, 3.822, 2.111], [5.79, 5.742, 3.47], [3.84, 5.641, 4.776], [3.866, 3.818, 6.239], [5.77, 3.836, 7.668], [5.79, 5.712, 9.116], [3.949, 5.757, 10.528]]}}, "superlattice_before_relaxing": {"cell_A": [[7.682, 0.0, 0.0], [0.0, 7.682, 0.0], [0.0, 0.0, 33.036]], "symbols": ["Si", "Si", "Si", "Si", "Si", "Si", "Si", "Si", "Si", "Si", "Si", "Si", "Si", "Si", "Si", "Si", "Si", "Si", "Si", "Si", "Si", "Si", "Si", "Si", "Si", "Si", "Si", "Si", "Si", "Si", "Si", "Si", "Si", "Si", "Si", "Si", "Si", "Si", "Si", "Si", "Si", "Si", "Si", "Si", "Si", "Si", "Si", "Si", "Si", "Si", "Si", "Si", "Si", "Si", "Si", "Si", "Si", "Si", "Si", "Si", "Si", "Si", "Sn", "Si", "Ge", "Si", "Si", "Si", "Sn", "Ge", "Si", "Si", "Ge", "Si", "Si", "Si", "Si", "Si", "Si", "Si", "Si", "Si", "Si", "Si", "Si", "Si", "Si", "Si", "Ge", "Si", "Si", "Si", "Ge", "Si", "Si", "Si"], "positions_A": [[0.0, 0.0, 0.679], [1.92, 0.0, 2.037], [1.92, 1.92, 3.395], [0.0, 1.92, 4.753], [0.0, 0.0, 6.111], [1.92, 0.0, 7.469], [1.92, 1.92, 8.827], [0.0, 1.92, 10.185], [0.0, 0.0, 11.543], [1.92, 0.0, 12.901], [1.92, 1.92, 14.259], [0.0, 1.92, 15.617], [0.0, 3.841, 0.679], [1.92, 3.841, 2.037], [1.92, 5.762, 3.395], [0.0, 5.762, 4.753], [0.0, 3.841, 6.111], [1.92, 3.841, 7.469], [1.92, 5.762, 8.827], [0.0, 5.762, 10.185], [0.0, 3.841, 11.543], [1.92, 3.841, 12.901], [1.92, 5.762, 14.259], [0.0, 5.762, 15.617], [3.841, 0.0, 0.679], [5.762, 0.0, 2.037], [5.762, 1.92, 3.395], [3.841, 1.92, 4.753], [3.841, 0.0, 6.111], [5.762, 0.0, 7.469], [5.762, 1.92, 8.827], [3.841, 1.92, 10.185], [3.841, 0.0, 11.543], [5.762, 0.0, 12.901], [5.762, 1.92, 14.259], [3.841, 1.92, 15.617], [3.841, 3.841, 0.679], [5.762, 3.841, 2.037], [5.762, 5.762, 3.395], [3.841, 5.762, 4.753], [3.841, 3.841, 6.111], [5.762, 3.841, 7.469], [5.762, 5.762, 8.827], [3.841, 5.762, 10.185], [3.841, 3.841, 11.543], [5.762, 3.841, 12.901], [5.762, 5.762, 14.259], [3.841, 5.762, 15.617], [7.666, 0.023, 17.024], [1.898, 7.682, 18.407], [1.892, 1.94, 19.762], [7.661, 1.925, 21.16], [7.674, 0.02, 22.534], [1.795, 0.125, 23.963], [1.893, 1.953, 25.374], [7.682, 1.947, 26.788], [7.67, 3.823, 17.026], [1.877, 3.839, 18.385], [1.894, 5.739, 19.763], [0.003, 5.757, 21.187], [7.664, 3.822, 22.546], [1.921, 3.729, 23.851], [1.897, 5.741, 25.373], [7.577, 5.744, 26.894], [3.86, 0.022, 17.019], [5.787, 0.018, 18.432], [5.788, 1.937, 19.763], [3.856, 2.034, 21.044], [3.841, 0.013, 22.529], [5.875, 7.676, 24.076], [5.784, 1.962, 25.401], [3.837, 1.927, 26.722], [3.856, 3.82, 17.029], [5.808, 3.822, 18.407], [5.79, 5.742, 19.766], [3.84, 5.641, 21.072], [3.866, 3.818, 22.535], [5.77, 3.836, 23.964], [5.79, 5.712, 25.412], [3.949, 5.757, 26.824], [7.666, 0.023, 28.184], [1.898, 7.682, 29.567], [1.892, 1.94, 30.922], [7.661, 1.925, 32.32], [7.67, 3.823, 28.186], [1.877, 3.839, 29.545], [1.894, 5.739, 30.923], [0.003, 5.757, 32.347], [3.86, 0.022, 28.179], [5.787, 0.018, 29.592], [5.788, 1.937, 30.923], [3.856, 2.034, 32.204], [3.856, 3.82, 28.189], [5.808, 3.822, 29.567], [5.79, 5.742, 30.926], [3.84, 5.641, 32.232]]}, "superlattice_after_relaxing": {"cell_A": [[7.682, 0.0, 0.0], [0.0, 7.682, 0.0], [0.0, 0.0, 33.036]], "symbols": ["Si", "Si", "Si", "Si", "Si", "Si", "Si", "Si", "Si", "Si", "Si", "Si", "Si", "Si", "Si", "Si", "Si", "Si", "Si", "Si", "Si", "Si", "Si", "Si", "Si", "Si", "Si", "Si", "Si", "Si", "Si", "Si", "Si", "Si", "Si", "Si", "Si", "Si", "Si", "Si", "Si", "Si", "Si", "Si", "Si", "Si", "Si", "Si", "Si", "Si", "Si", "Si", "Si", "Si", "Si", "Si", "Si", "Si", "Si", "Si", "Si", "Si", "Sn", "Si", "Ge", "Si", "Si", "Si", "Sn", "Ge", "Si", "Si", "Ge", "Si", "Si", "Si", "Si", "Si", "Si", "Si", "Si", "Si", "Si", "Si", "Si", "Si", "Si", "Si", "Ge", "Si", "Si", "Si", "Ge", "Si", "Si", "Si"], "positions_A": [[0.005, -0.005, 0.65], [1.921, -0.006, 2.014], [1.922, 1.922, 3.367], [-0.0, 1.921, 4.728], [-0.001, 0.001, 6.093], [1.921, 0.0, 7.455], [1.922, 1.921, 8.817], [-0.0, 1.921, 10.177], [-0.0, 0.001, 11.537], [1.921, 0.002, 12.896], [1.917, 1.914, 14.269], [0.002, 1.905, 15.641], [0.006, 3.847, 0.644], [1.923, 3.847, 2.008], [1.922, 5.76, 3.377], [-0.002, 5.761, 4.732], [-0.001, 3.84, 6.092], [1.921, 3.841, 7.454], [1.922, 5.76, 8.817], [0.0, 5.76, 10.178], [-0.0, 3.84, 11.541], [1.916, 3.838, 12.907], [1.917, 5.767, 14.257], [0.006, 5.776, 15.63], [3.836, -0.005, 0.647], [5.761, -0.002, 2.005], [5.761, 1.922, 3.364], [3.842, 1.921, 4.729], [3.842, 0.001, 6.093], [5.761, 0.001, 7.456], [5.761, 1.921, 8.817], [3.842, 1.923, 10.18], [3.842, 0.001, 11.538], [5.762, 0.0, 12.899], [5.766, 1.913, 14.271], [3.841, 1.918, 15.619], [3.836, 3.847, 0.635], [5.76, 3.843, 1.998], [5.761, 5.76, 3.367], [3.843, 5.761, 4.734], [3.842, 3.84, 6.093], [5.762, 3.84, 7.455], [5.761, 5.76, 8.817], [3.842, 5.759, 10.181], [3.842, 3.84, 11.55], [5.767, 3.84, 12.911], [5.766, 5.768, 14.267], [3.836, 5.763, 15.609], [7.688, -0.007, 17.03], [1.896, 7.678, 18.437], [1.888, 1.946, 19.769], [7.649, 1.927, 21.152], [7.669, 0.024, 22.539], [1.792, 0.128, 23.971], [1.887, 1.958, 25.386], [7.681, 1.962, 26.814], [7.686, 3.846, 16.964], [1.863, 3.841, 18.38], [1.889, 5.731, 19.776], [0.002, 5.755, 21.2], [7.659, 3.818, 22.551], [1.92, 3.726, 23.854], [1.891, 5.737, 25.386], [7.575, 5.727, 26.929], [3.836, -0.006, 17.031], [5.788, -0.015, 18.414], [5.794, 1.943, 19.713], [3.871, 2.038, 21.028], [3.844, 0.017, 22.532], [5.877, 7.676, 24.093], [5.787, 1.968, 25.416], [3.836, 1.929, 26.727], [3.838, 3.846, 17.023], [5.82, 3.855, 18.364], [5.794, 5.737, 19.776], [3.84, 5.635, 21.079], [3.87, 3.812, 22.538], [5.77, 3.835, 23.974], [5.796, 5.705, 25.429], [3.951, 5.756, 26.836], [7.661, 0.027, 28.19], [1.897, 7.685, 29.558], [1.917, 1.913, 30.944], [7.694, 1.918, 32.334], [7.665, 3.817, 28.26], [1.908, 3.839, 29.595], [1.917, 5.771, 30.937], [0.001, 5.765, 32.311], [3.864, 0.028, 28.183], [5.787, 0.034, 29.604], [5.764, 1.915, 30.999], [3.828, 1.914, 32.325], [3.856, 3.816, 28.201], [5.773, 3.81, 29.63], [5.765, 5.769, 30.94], [3.84, 5.769, 32.302]]}, "run_times": ["r²SCAN+rVV10 relaxation of a strained layer in VASP, 2 runs (4 to 32 atoms): 43 to 1,109 s each on 16 vCPUs (AMD EPYC).", "r²SCAN and HSE06 levels of a strained layer in VASP, 2 runs (4 to 32 atoms): 32 to 738 s each on 16 vCPUs (AMD EPYC, Intel Xeon).", "r²SCAN levels of a strained layer, without and with spin–orbit coupling, in VASP, 2 runs (4 to 32 atoms): 29 to 326 s each on 16 vCPUs (AMD EPYC, Intel Xeon).", "r²SCAN relaxation of the superlattice in VASP (96 atoms): 422 s on 60 vCPUs (AMD EPYC)."]}